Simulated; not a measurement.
{"formula": "La2SiO5", "space_group": "C2/c", "property": "Seebeck coefficient against doping and temperature", "of": {"carriers": "holes"}, "method": {"name": "Boltzmann equation at a constant relaxation time, on r²SCAN's bands with spin–orbit coupling", "program": "The DFT code and BoltzTraP2 26.3.1", "known_error": "In our only tests with gaps over 1 eV in r²SCAN, on three oxides and TiCoSb, whose gaps reach 2.2 eV, it fell short of all 14 measured coefficients, typically by a third. Our checks add no k-points between the lines that a note describes, so a value can occasionally be off by several times what they show, above all where many bands cross near an edge, as in a supercell."}, "notes": ["Each mass is that of one parabolic band with as many holes and the same conductivity or Seebeck coefficient.", "The values without an axis are for grains of all orientations side by side. In so low a symmetry the axes are the conductivity's principal ones, which are found anew at each doping and temperature.", "While one sign of carrier conducts, the coefficient depends on how the relaxation time changes with energy, and not on its length. The second set of values has scattering in proportion to the density of states, which in doped crystals missed measurements by more, nearly always falling short, and sometimes had the wrong sign.", "The highest power factor is sought among the dopings of 10¹⁷ to 10²¹ per cm³ that give the coefficient the carriers' own sign, and leave the Fermi level within 0.5 eV of the gap.", "Doping only moves the Fermi level in the static crystal's bands, which is crude at 10²¹ per cm³. Phonon drag and polarons are left out, and whether the crystal can be so doped or so heated isn't calculated.", "The remaining notes are on the crystal's structure and ground state.", "The gap in r²SCAN is typically 20 to 30% too narrow, by our tests."], "caution": "The crystal's structure or ground state is in some doubt; see the notes after the results.", "values": {"net_doping_per_cm3": [1e+18, 1e+19, 1e+20, 1e+21], "seebeck_coefficient_microvolt_per_K": {"300 K": [646, 448, 254, 79], "600 K": [715, 516, 318, 122], "900 K": [754, 556, 358, 160]}, "seebeck_coefficient_with_scattering_by_density_of_states_microvolt_per_K": {"300 K": [593, 395, 202, 45], "600 K": [673, 474, 277, 84], "900 K": [718, 520, 322, 123]}, "seebeck_coefficient_by_axis_microvolt_per_K": {"best conducting": {"300 K": [648, 450, 256, 78], "600 K": [712, 514, 315, 117], "900 K": [748, 549, 351, 151]}, "second": {"300 K": [null, null, null, null], "600 K": [null, null, null, null], "900 K": [780, 581, 383, 189]}, "third": {"300 K": [628, 430, 234, 60], "600 K": [706, 508, 310, 124], "900 K": [765, 567, 370, 181]}}, "conductivity_over_relaxation_time_1e18_per_ohm_m_s": {"300 K": [0.011, 0.11, 1.0, 8.3], "600 K": [0.007, 0.069, 0.68, 5.3], "900 K": [0.0043, 0.043, 0.42, 3.5]}, "conductivity_over_relaxation_time_by_axis_1e18_per_ohm_m_s": {"best conducting": {"300 K": [0.024, 0.24, 2.4, 19], "600 K": [0.016, 0.16, 1.5, 12], "900 K": [0.0095, 0.095, 0.93, 7.6]}, "second": {"300 K": [null, null, null, null], "600 K": [null, null, null, null], "900 K": [0.0022, 0.022, 0.21, 1.9]}, "third": {"300 K": [0.0031, 0.031, 0.3, 1.9], "600 K": [0.0018, 0.018, 0.17, 1.3], "900 K": [0.0011, 0.011, 0.11, 0.9]}}, "fermi_level_below_the_valence_band_top_eV": {"300 K": [-0.13, -0.07, -0.01, 0.09], "600 K": [-0.33, -0.21, -0.09, 0.05], "900 K": [-0.55, -0.38, -0.2, 0.0]}, "conductivity_mass_in_electron_masses": {"300 K": [2.7, 2.7, 2.7, 3.4], "600 K": [4.1, 4.1, 4.2, 5.3], "900 K": [6.6, 6.6, 6.7, 8.2]}, "seebeck_mass_in_electron_masses": {"300 K": [3.3, 3.3, 3.3, 2.8], "600 K": [2.8, 2.8, 2.7, 2.3], "900 K": [2.5, 2.5, 2.5, 2.2]}, "highest_power_factor_over_relaxation_time_1e10_W_per_m_K2_s": {"300 K": 8.2, "600 K": 10, "900 K": 9.4}, "doping_at_that_power_factor_per_cm3": {"300 K": 3e+20, "600 K": 4e+20, "900 K": 7e+20}, "seebeck_coefficient_at_that_power_factor_microvolt_per_K": {"300 K": 164, "600 K": 191, "900 K": 196}, "gap_of_these_bands_eV": 4.5}, "structure": {"cell": {"a": 11.433, "b": 11.853, "c": 11.655, "beta": 98.8}, "sites": [["La", "8f", 0.0253, 0.1383, 0.4294], ["La", "8f", 0.1411, 0.3571, 0.9302], ["La", "8f", 0.1915, 0.3327, 0.2575], ["Si", "4e", 0, 0.8725, 0.25], ["Si", "8f", 0.1683, 0.4023, 0.5595], ["O", "4e", 0, 0.248, 0.25], ["O", "8f", 0.0217, 0.0514, 0.637], ["O", "8f", 0.0595, 0.3123, 0.5389], ["O", "8f", 0.1155, 0.2077, 0.7898], ["O", "8f", 0.1293, 0.4818, 0.1197], ["O", "8f", 0.1659, 0.22, 0.0767], ["O", "8f", 0.2047, 0.4439, 0.4344], ["O", "8f", 0.2159, 0.1567, 0.3661]], "relaxed_in": "r²SCAN", "starting_structure": "a calculated one from the Materials Project"}, "ground_state": {"method": "r²SCAN", "program": "dft", "energy_above_hull_meV_per_atom": 76, "magnetic_order": "none"}, "notes_on_the_results": {"notes": ["The bands have a gap of 4.50 eV, against a gap of 4.50 eV without spin–orbit coupling. r²SCAN puts empty f bands too low and filled ones too high, so these results would be unreliable if the narrow f bands of La lay near a band edge, which this calculation doesn't tell.", "Within 0.3 eV of their top, the valence bands have maxima at Γ (one valley), at the zone-boundary point k = (1, 0, −0.5) (one valley, 0.19 eV lower), at the zone-boundary point k = (1, 0, −0.5) (one valley, 0.21 eV lower) and at the zone-boundary point k = (0.5, 0.5, −0.5) (one valley, 0.27 eV lower). Here k is in the reciprocal axes of the conventional cell. Valleys with a barrier of under 15 meV between them count as one. Where two bands cross, the interpolation can make the crossing look like a valley.", "The sums count the calculated bands' states within 1.2 eV of the band edges, with BoltzTraP2's limit on the Fermi function's argument (fd._FD_XMAX) set to 60. For the second set, our script finds the mean squared velocity at each energy in bins of 0.005 meV, on up to eight randomly shifted k-meshes.", "BoltzTraP2 interpolated the bands from 272 k-points that symmetry leaves distinct, and misses further points near the edges by about 1 meV. The crystal's lattice planes lie up to 11.5 Å apart, so each k-point near a band edge was put on a line of 12 across the zone, at right angles to those planes. As a check, the sums were repeated with lines of half as many, and with a Fourier series that is smoother from one line to the next, each time with other random shifts. That changes the given tables of Seebeck coefficients and conductivities by 5% or less, with a coefficient's size taken as at least 86 μV/K and at most 500. Any that it changes by over 5%, or doesn't give, is null, as is an axis's coefficient wherever its conductivity is. So is any mass or power factor that rests on one, or itself changes by over 10%, or whose best doping isn't settled.", "The remaining notes are on the crystal's structure and ground state.", "The crystal lies 76 meV per atom above another structure of this formula, one from the Materials Project in space group P2_1/c."]}, "run_times": {"this_property": ["r²SCAN+SOC single point with band energies, 3 runs (48 atoms, 16 k-points): from 3.8 min (bands at 23 k-points) to 4.3 min (bands at 51 k-points) on 16 vCPUs (Intel Xeon), summing to 12 min.", "r²SCAN+SOC single point with band energies, 2 runs (48 atoms, 16 k-points, bands at 91 k-points): 4.7 to 10 min each on 16 vCPUs (Intel Xeon).", "BoltzTraP2, band interpolation and Boltzmann transport, 3 runs (48 atoms, 59 bands): from 32 s (140 irreducible k-points) to 44 s (272 irreducible k-points) on 4 vCPUs (AMD EPYC), summing to 1.8 min.", "BoltzTraP2, band interpolation and search for valleys (48 atoms, 59 bands, 96 irreducible k-points): 2 s on 4 vCPUs (AMD EPYC).", "Together these used 7.3 vCPU-hours."]}}